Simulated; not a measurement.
{"film": "amorphous In–Ga oxide (In:Ga = 2:1)", "defect": "one added H", "method": "Plane-wave PAW DFT in VASP 6.6.1, with the potentials In_d, Ga_d_GW, Zn, O and H, at 450 eV, in a periodic amorphous cell of about 72 metal atoms, made self-consistent at the one k-point (¼, ¼, ¼). Each run begins with a rough one in PBEsol, which in a charged cell gives a BRMIX warning, as it starts from neutral atoms. Every run is a single point at a structure that r²SCAN relaxed in our DFT code, in a cell that a learned potential had quenched. A defect's structure is a minimum from a search about one site. It needn't be the lowest there, nor its charge the stable one. The cell has one defect for about 100 O, and a uniform background cancels any charge. Its O are matched to the perfect film's by the least movement, which also names any vacant site, and a distance from the defect is from the nearest of that site and its H. r²SCAN and LAK are meta-GGAs, and HSE06 is a screened hybrid. A shift is a core electron's binding energy, as XPS sees it, less its element's mean in the perfect cell. An initial-state shift has no hole, and is that of the depth of r²SCAN's 1s level, for the metals too. A shift with the hole comes from the cost in total energy of taking an electron from one atom's O 1s, In 3d, Ga 2p or Zn 2p shell and out of the cell, while the valence electrons relax, without spin, and the atoms and the other core electrons are held. That cost less the 1s level's depth is set against its mean over eight O, or two atoms of that metal, drawn at random from the perfect cell, and the difference is added to the initial-state shift. A defect's cell is aligned with the perfect one on the levels of the half of the atoms that lie furthest from the defect. The atoms described are any hydroxyl's O, the nearest metal to any H on metal and, where electrons are trapped, the nearby metal or pair of metals whose spheres gain most s electrons in r²SCAN. Beside an H, those must also match the metals that hold the electrons in our DFT code. If that leaves no O or no metal, the most changed one is added, which is that within 4 Å whose 1s level the defect moves most, up or down. In, Ga and Zn count as bonded to O within 2.65, 2.35 and 2.5 Å, and to H within 2.45, 2.2 and 2.25, and H to O within 1.3.", "film's_making": "The film is modelled by 8 cubic, periodic and stoichiometric cells of 180 atoms, with no surface and no hydrogen of their own. A learned potential cooled each from a melt, at 10 K/ps from 1,900 to 700 K, at no pressure. r²SCAN relaxed the cells to zero pressure, though a cube keeps a shear stress of about 1 GPa, and aged them: it put a vacancy (neutral, and +2) or a proton at each O, or a hydride beside each metal atom, relaxed, undid that and relaxed again, and kept any form that was over 0.04 eV lower with no O–O or metal–metal bond. A wider search can still find lower ones. A sputtered or ALD film isn't made so, and its structure may differ.", "known_errors": "An initial-state shift can have the wrong sign beside a defect: in our first 450 or so defects, r²SCAN's hole added 0.4 to 1.0 eV at a hydroxyl, and took 0.3 to 1.0 eV from a metal with trapped electrons, 0.2 ± 0.1 from a hydride's metal and 0.1 ± 0.2 from an O beside a vacancy. Beside a charged defect that was alone, with no free carriers, the shifts would be roughly 0.2 eV higher for each positive charge and lower for each negative one, which can be 100% of them, and that isn't added. The few drawn atoms leave the zero of the shifts with a hole unsure by about 0.04 eV, or 8% of a shift of 0.5 eV. In five defects' cells, a cutoff of 600 eV or four k-points moved r²SCAN's shifts by at most 0.01 eV, or 2% of their mean size. Between gases, such shifts were within about 5% of those of PySCF with all electrons, though each metal had only two or three gases. No larger cell was tried, and no second code has repeated a film.", "lab_check": "Against hydroxyls' measured O 1s shifts in eight crystalline hydroxides and oxyhydroxides, r²SCAN's were 14% (0.16 eV) off on average, mostly too small, which passes our bar of 25%. LAK's and HSE06's were 12% off. In amorphous InGaZnO₄, ZnGa₂O₄ and ZnAl₂O₄, seven separations of O 1s from a metal's line, less the same in that metal's own oxide, were 92% (0.23 eV) off in r²SCAN, which misses that bar, though the sources themselves scatter by 0.1 to 0.3 eV. The shifts of metal–metal bonds in GaSe and InSe had the right sign and were 33% too small, but are too few for a test. No shift at a vacancy or a hydride was checked.", "series": "XPS shifts: added H atoms in amorphous In–Ga oxide (In:Ga = 2:1)", "cell": {"name": "cell 7, site 147", "atoms_with_no_defect": "In48 Ga24 O108", "side_Å": 13.21, "film's_density_g/cm³": 6.44}, "charge": "−1", "hydrogen_is": "H on metal", "atoms_within_4_Å_of_the_defect_or_described_below,_by_their_numbers_in_this_cell,_xyz_in_Å": "H 180: 0.00 0.00 0.00; Ga 63: -0.88 -1.25 0.39; In 42: -0.92 0.76 -2.22; O 155: -2.05 1.34 -0.60; O 99: -0.94 -0.62 2.27; O 159: -0.76 -1.48 -1.97; O 141: 1.09 1.29 -2.06; O 177: 2.09 -1.25 -1.08; In 6: 2.69 0.70 -0.60; O 143: 0.08 -2.78 0.79; In 44: -1.70 1.37 2.05; O 147: 2.61 0.32 1.45; O 91: -2.69 -1.52 -0.12; Ga 59: 0.99 -1.67 -2.51; O 175: 0.12 2.49 2.20; Ga 48: 1.77 1.69 2.32; In 12: 2.27 -2.49 0.60; O 130: 2.14 2.72 -0.09; Ga 55: 0.51 -1.21 3.22; Ga 54: 0.88 3.21 -1.42; In 15: -3.82 0.24 -0.42; O 120: 1.27 0.46 3.72; O 129: -0.81 3.06 -2.43; O 116: 2.05 -2.13 2.68", "about_this_form": ["This form came from a search for H on metal, which usually isn't the lowest at this charge: in r²SCAN a hydroxyl beside a metal–metal bond is often lower."], "atoms": [{"line": "O 1s of atom 159", "is": "the most changed O within 4 Å", "neighbours_(and_how_many_O_each_metal_has)": "Ga at 1.84 Å (4 O), In at 2.18 Å (6 O), In at 2.26 Å (5 O)", "from_the_defect_Å": 2.58, "in_the_perfect_film": "Ga at 1.88 Å (4 O), Ga at 1.95 Å (4 O), In at 2.32 Å (5 O), In at 2.45 Å (6 O)", "moved_from_there_Å": 0.3, "initial-state_shift_in_r²SCAN_eV": 0.12, "of_which_the_change_from_the_perfect_film_eV": -0.72, "shift_with_the_hole_eV": {"r²SCAN": 0.09, "LAK": 0.09, "HSE06": 0.08}}, {"line": "Ga 2p of atom 63", "is": "the nearest metal to an H on metal", "neighbours": "O at 1.85, 1.90 and 1.98 Å; H at 1.57 Å; nearest metal Ga at 3.10 Å", "from_the_defect_Å": 1.57, "in_the_perfect_film": "O at 1.83, 1.86, 1.88 and 1.95 Å; nearest metal Ga at 3.02 Å", "moved_from_there_Å": 0.29, "initial-state_shift_in_r²SCAN_eV": -0.18, "of_which_the_change_from_the_perfect_film_eV": -0.6, "shift_with_the_hole_eV": {"r²SCAN": -0.32, "LAK": -0.3, "HSE06": -0.36}}], "other_atoms_within_4_Å": {"columns": "the atom (and its neighbours), its distance from the defect in Å, its initial-state shift in r²SCAN, and the change in that from the perfect film, in eV", "rows": ["In 42 (5 O) 2.52 0.10 -0.11", "O 155 (In3, was In4) 2.52 -0.34 -0.32", "O 99 (InGa2) 2.53 0.01 -0.65", "O 141 (In3Ga) 2.66 -0.09 -0.05", "O 177 (In2Ga) 2.66 -0.18 -0.22", "In 6 (6 O) 2.85 -0.20 -0.04", "O 143 (InGa2) 2.89 -0.23 -0.10", "In 44 (5 O, was 6 O) 2.99 -0.10 0.07", "O 147 (In2Ga) 3.00 -0.14 0.07", "O 91 (InGa2) 3.09 0.06 -0.15", "Ga 59 (4 O) 3.17 0.02 -0.30", "O 175 (InGa2) 3.32 0.14 0.06", "Ga 48 (4 O) 3.37 0.07 0.03", "In 12 (5 O) 3.42 0.05 0.00", "O 130 (In2Ga) 3.46 -0.46 -0.05", "Ga 55 (4 O) 3.48 0.17 -0.22", "Ga 54 (5 O) 3.62 -0.39 -0.07", "In 15 (6 O, was 5 O) 3.85 -0.17 -0.14", "O 120 (Ga3) 3.96 0.46 0.00", "O 129 (In3Ga) 3.99 -0.58 -0.19", "O 116 (In3Ga) 3.99 0.12 -0.06"]}, "initial-state_shifts_in_r²SCAN_of_the_cell's_108_O": {"mean_change_from_the_perfect_film_of_the_13_within_4_Å_eV": -0.18, "greatest_eV": {"here": 0.87, "at_the_same_sites_in_the_perfect_film": 0.89}, "number_over_+0.8_eV": {"here": 2, "at_the_same_sites_in_the_perfect_film": 3}}, "rough_addition_to_the_shifts_beside_the_defect_if_it_were_alone,_with_no_background_or_free_carriers,_as_a_point_charge_in_the_film's_calculated_static_permittivity_eV": -0.17, "mean_seconds_for_one_hole_on_16_vCPUs,_with_the_last_two_starting_from_r²SCAN's_orbitals": {"the start in PBEsol": 270, "r²SCAN": 414, "LAK": 696, "HSE06": 2410}, "run_times": ["r²SCAN ground state, with core levels and field gradients, in VASP, 2 runs (180 to 181 atoms): 745 to 1,067 s each on 16 vCPUs (AMD EPYC, Intel Xeon).", "single points with a core hole in r²SCAN, then LAK, then HSE06, in VASP, 2 runs (181 atoms): 3,580 to 4,003 s each on 16 vCPUs (AMD EPYC, Intel Xeon).", "LAK ground state, with core levels and field gradients, in VASP (181 atoms): 849 s on 16 vCPUs (Intel Xeon).", "HSE06 ground state, with core levels and field gradients, in VASP (181 atoms): 4,401 s on 16 vCPUs (AMD EPYC)."]}